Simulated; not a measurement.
{"subject": "A step of wet etching: the Si–N bond of Si(NHSiH₃)(NH₂)₂–NHSiH₃, attacked in water by OH⁻, with 3 further water molecules", "context": "The cluster is a free molecule that stands for one site of silicon nitride, with no lattice to hold it. The etchant is met in TMAH, KOH and ammonia baths. Clusters and etchants are crossed systematically, so this needn't be a workable etch, and one step's rate isn't a film's etch rate.", "cluster_smiles": "N[Si:1](N)(N[SiH3])[NH:2][SiH3]", "etchant_smiles": "[OH-:3]", "numbered_atoms": "1 is the centre, 2 leaves it, and 3 or an atom like it attacks. Protons on N, O, S and halogens are free to move, so the names are of the starting forms.", "total_charge": -1, "method": {"search": "A learned potential (OrbMol-v2), with a correction for the solvent that we fitted to DFT, searched at random for the complexes, intermediates and saddles, with protons passing directly or by way of the other molecules. It kept only paths on which the named etchant breaks the named bond, though a water may bind the centre too, and which leave the cluster's other bonds whole. So an attack by another of the molecules, on another bond or on a capping group may be faster. Most of that search ran on a quicker network that we taught to copy the potential, which then refined the lowest. All structures are closed shells, so no path by way of radicals, or of the solid's own electrons and holes, was searched.", "structures_and_vibrations": "B3LYP-D4 in PySCF, in a C-PCM continuum of water with SMD's radii (but at least 2 Å for metals), then converged the lowest candidates, followed each saddle downhill to both its ends by relaxations in short steps, and gave the vibrations, by differences of its forces. Its basis is def2-SVP on H to F, and def2-TZVP on heavier atoms without the main groups' f functions, with diffuse functions on N, chalcogens and halogens. Every structure, vibration and energy here is from DFT or beyond. ", "energies": "Final energies are single points by PySCF, in the def2-TZVPD basis with density fitting, in SMD's continuum of water at 25 °C, with SMD18's radii for Br and I and at least 2 Å for each metal. Elements past Kr have def2's scalar-relativistic core potentials, and there is no other relativity, no spin–orbit coupling and no counterpoise correction. The second continuum is C-PCM, with 1.2 times the van der Waals radii (1.32 Å for H, and at least 2.4 Å for metals) and no surface tensions. The values in a vacuum are on the same structures. There most ions with two or more negative charges don't bind their last electrons, which only the basis holds in. CCSD(T) is a composite estimate of its basis limit in a vacuum, with ωB97M-V's solvation energy added: Hartree–Fock in quadruple zeta, MP2's correlation extrapolated from triple and quadruple zeta (both by PySCF), and Psi4's DLPNO-CCSD(T) less its local MP2 in triple zeta, with its normal cut-offs, but for a tight one on pairs and looser ones on triples. The bases are jun-cc-pV(n+d)Z for H, B to F and Al to Cl, cc-pwCVnZ for the d block, and aug-cc-pwCVnZ less its highest diffuse shell for the heavier p block, with core potentials from Cu on. The d block's outer cores and the heavier p block's d shells are correlated, and other cores are frozen. On 14 small reactions of ours, the local approximation was 0.014 eV (0.6% of their mean size) from canonical CCSD(T) on average, and at most 0.04 eV (3%), and bound every complex a little too weakly.", "charges_and_bond_orders": "Charges, Wiberg's bond orders (both in intrinsic atomic orbitals) and frontier levels are ωB97M-V's in SMD. Atoms are numbered by their lines in that point's own structure, and angles are in degrees.", "free_energies": "A free energy adds to each method's energy the zero-point and thermal terms of a rigid rotor and harmonic oscillator, with Grimme's free-rotor entropy for soft modes, at 1 mol/L. Each state is the lowest arrangement that was found for it, with no symmetry number or entropy of conformers, so values are for one bond. Changes of conformer and of hydrogen bonds, the moves of protons away from an intermediate's centre or within the reactants' and products' complexes, and a metal's uptake of water are all taken to be fast.", "barriers_and_rates": "The barrier is the largest rise in free energy along the path, from the separate reactants, their complex, or any intermediate that is reached before that rise's top. B3LYP-D4, with estimated thermal terms, judges which minima off the path are so reached. But where such a minimum seemed deep enough to raise the barrier, and its way in lay within about 30 kJ/mol of that top, ωB97M-V at 25 °C settles it for all methods. Every method's barrier is along the path that is lowest by ωB97M-V, which needn't be its own lowest. Rates are Eyring's, with no tunnelling or recrossing. The continuum is that of pure water at 25 °C at every temperature, which is a rough stand-in for a hot or concentrated bath, and its own entropy is counted in the energy. Bringing molecules together costs a gas's entropy here, so a barrier from the separate reactants probably grows too fast with temperature, by roughly 15 kJ/mol in 100 K, and these rates give no reliable activation energy."}, "known_errors": "These calculations missed their check against measurements, in every method. On 31 measured rates of molecules in water, ωB97M-V's barriers are 13 kJ/mol (17%) off on average, which is over a hundredfold in rate. It orders 49 of 53 clearly different pairs of molecules' rates rightly, but its differences are about as far off as the measured ones are large. Against 19 etch rates of Si, Ge and their compounds, each taken as one site's barrier, it's 27 kJ/mol (30%) off, and orders only 16 of 21 clear pairs rightly, so it doesn't predict selectivities. Its 22 activation energies are 30 kJ/mol (51%) too low on average. No molecule tested an oxidation, fluoride's attack on Si, or any bond of Si or Ge but Si–O, and nothing tested HfO₂, ZrO₂, a low-k film or any III–V compound but AlN. For Si–N bonds, ωB97M-V's barriers are 38 kJ/mol (40%) too low on average against six etch rates of silicon nitride, and they wrongly make it faster than silica in dilute HF. Water's own path also runs in such a bath, so a barrier above water's doesn't mean that this etchant slows the step. In our own tests, three new searches in place of the one, with an earlier and less thorough way of following them up, moved 102 barriers by 4 kJ/mol (6%) on average, 13 of them by over 10, and by at most 26. Converging and vibrating the structures again in a triple-zeta basis on every atom moved 21 smaller cases' barriers by 1.2 kJ/mol (1.4%) on average, and by at most 4. The forces leave out the grid's response. Adding it, on a finer grid, moved 34 structures' free energies by 0.3 kJ/mol on average (0.4% of a typical barrier), and by at most 3.", "separate_reactants": {"about": "The zero of every level is the cluster alone at 1 mol/L, and the etchant together with its waters at 1 mol/L, each in the continuum.", "cluster": {"centre": "Si2", "centre's_charge": 1.74, "centre's_neighbours": [{"atoms": "Si2–N6", "group": "NH(Si), which leaves", "length_ang": 1.727, "bond_order": 0.76, "charge": -1.2, "hydrogen_bonds_accepted": 0}, {"atoms": "Si2–N1", "group": "NH₂", "length_ang": 1.717, "bond_order": 0.82, "charge": -1.05, "hydrogen_bonds_accepted": 0, "angle_from_the_leaving_atom": 105}, {"atoms": "Si2–N3", "group": "NH₂", "length_ang": 1.723, "bond_order": 0.78, "charge": -1.05, "hydrogen_bonds_accepted": 0, "angle_from_the_leaving_atom": 103}, {"atoms": "Si2–N4", "group": "NH(Si)", "length_ang": 1.727, "bond_order": 0.76, "charge": -1.2, "hydrogen_bonds_accepted": 0, "angle_from_the_leaving_atom": 118}], "highest_filled_eV": -9.36, "lowest_empty_eV": 0.837}, "etchant_with_its_waters": {"molecules": "OH⁻ + 3 H₂O", "highest_filled_eV": -9.85}}, "mechanism": "associative: the centre takes a new group, and the bond breaks afterwards", "lowest_path_found": [{"point": "the reactants' complex", "molecules": "Si₃H₁₂N₄ + OH⁻ + 3 H₂O", "free_energy_at_25_C_kJ_per_mol": {"ωB97M-V": 29.7, "PBE0-D3(BJ)": 25.9, "r²SCAN-D4": 24.0, "LC-ωPBE-D3(BJ)": 31.8, "ωB97M-V in C-PCM": 35.2}, "energy_without_thermal_terms_by_ωB97M-V_kJ_per_mol": -38.4, "centre": "Si2", "centre's_charge": 1.73, "centre's_neighbours": [{"atoms": "Si2–N6", "group": "NH(Si), which leaves", "length_ang": 1.739, "bond_order": 0.74, "charge": -1.18, "hydrogen_bonds_accepted": 1}, {"atoms": "Si2–N1", "group": "NH₂", "length_ang": 1.727, "bond_order": 0.79, "charge": -1.02, "hydrogen_bonds_accepted": 1, "angle_from_the_leaving_atom": 106}, {"atoms": "Si2–N3", "group": "NH₂", "length_ang": 1.716, "bond_order": 0.82, "charge": -1.04, "hydrogen_bonds_accepted": 0, "angle_from_the_leaving_atom": 120}, {"atoms": "Si2–N4", "group": "NH(Si)", "length_ang": 1.718, "bond_order": 0.77, "charge": -1.2, "hydrogen_bonds_accepted": 0, "angle_from_the_leaving_atom": 104}]}, {"point": "saddle 1", "what": "Between the two ends of its descents, Si2–O9 forms.", "unstable_mode_per_cm": "138i", "that_mode_mostly_changes": ["Si2–O9"], "free_energy_at_25_C_kJ_per_mol": {"ωB97M-V": 58.1, "PBE0-D3(BJ)": 61.6, "r²SCAN-D4": 55.8, "LC-ωPBE-D3(BJ)": 62.9, "ωB97M-V in C-PCM": 61.1}, "energy_without_thermal_terms_by_ωB97M-V_kJ_per_mol": -12.6, "centre": "Si2", "centre's_charge": 1.71, "centre's_neighbours": [{"atoms": "Si2–N6", "group": "NH(Si), which leaves", "length_ang": 1.731, "bond_order": 0.75, "charge": -1.18, "hydrogen_bonds_accepted": 0}, {"atoms": "Si2–N1", "group": "NH₂", "length_ang": 1.755, "bond_order": 0.73, "charge": -0.99, "hydrogen_bonds_accepted": 1, "angle_from_the_leaving_atom": 114}, {"atoms": "Si2–N3", "group": "NH₂", "length_ang": 1.73, "bond_order": 0.8, "charge": -1.03, "hydrogen_bonds_accepted": 0, "angle_from_the_leaving_atom": 115}, {"atoms": "Si2–N4", "group": "NH(Si)", "length_ang": 1.763, "bond_order": 0.69, "charge": -1.19, "hydrogen_bonds_accepted": 0, "angle_from_the_leaving_atom": 101}, {"atoms": "Si2–O9", "group": "OH", "length_ang": 2.527, "bond_order": 0.16, "charge": -0.94, "hydrogen_bonds_accepted": 2, "angle_from_the_leaving_atom": 77}]}, {"point": "intermediate 1", "what": "an adduct", "molecules": "Si₃H₁₃N₄O⁻ + 3 H₂O", "free_energy_at_25_C_kJ_per_mol": {"ωB97M-V": 32.2, "PBE0-D3(BJ)": 34.6, "r²SCAN-D4": 27.8, "LC-ωPBE-D3(BJ)": 37.3, "ωB97M-V in C-PCM": 35.8}, "energy_without_thermal_terms_by_ωB97M-V_kJ_per_mol": -52.0, "centre": "Si2", "centre's_charge": 1.69, "centre's_neighbours": [{"atoms": "Si2–N6", "group": "NH(Si), which leaves", "length_ang": 1.771, "bond_order": 0.71, "charge": -1.17, "hydrogen_bonds_accepted": 0}, {"atoms": "Si2–N1", "group": "NH₂", "length_ang": 1.864, "bond_order": 0.58, "charge": -0.99, "hydrogen_bonds_accepted": 1, "angle_from_the_leaving_atom": 95}, {"atoms": "Si2–N3", "group": "NH₂", "length_ang": 1.781, "bond_order": 0.69, "charge": -0.99, "hydrogen_bonds_accepted": 1, "angle_from_the_leaving_atom": 120}, {"atoms": "Si2–N4", "group": "NH(Si)", "length_ang": 1.768, "bond_order": 0.7, "charge": -1.17, "hydrogen_bonds_accepted": 0, "angle_from_the_leaving_atom": 119}, {"atoms": "Si2–O8", "group": "OH", "length_ang": 1.846, "bond_order": 0.47, "charge": -0.89, "hydrogen_bonds_accepted": 1, "angle_from_the_leaving_atom": 91}]}, {"point": "saddle 2", "what": "Between the two ends of its descents, H28 moves from O10 to N6.", "unstable_mode_per_cm": "934i", "that_mode_mostly_changes": ["O10–H28", "N6–H28"], "free_energy_at_25_C_kJ_per_mol": {"ωB97M-V": 58.8, "PBE0-D3(BJ)": 57.1, "r²SCAN-D4": 47.6, "LC-ωPBE-D3(BJ)": 60.4, "ωB97M-V in C-PCM": 66.4}, "energy_without_thermal_terms_by_ωB97M-V_kJ_per_mol": -14.0, "centre": "Si2", "centre's_charge": 1.7, "centre's_neighbours": [{"atoms": "Si2–N6", "group": "NH₂(Si), which leaves", "length_ang": 2.008, "bond_order": 0.43, "charge": -1.04, "hydrogen_bonds_accepted": 0}, {"atoms": "Si2–N1", "group": "NH₂", "length_ang": 1.743, "bond_order": 0.78, "charge": -1.03, "hydrogen_bonds_accepted": 0, "angle_from_the_leaving_atom": 89}, {"atoms": "Si2–N3", "group": "NH₂", "length_ang": 1.78, "bond_order": 0.69, "charge": -1.0, "hydrogen_bonds_accepted": 1, "angle_from_the_leaving_atom": 89}, {"atoms": "Si2–N4", "group": "NH(Si)", "length_ang": 1.756, "bond_order": 0.71, "charge": -1.18, "hydrogen_bonds_accepted": 0, "angle_from_the_leaving_atom": 89}, {"atoms": "Si2–O8", "group": "OH", "length_ang": 1.782, "bond_order": 0.54, "charge": -0.95, "hydrogen_bonds_accepted": 0, "angle_from_the_leaving_atom": 179}], "other_changing_bonds": [{"atoms": "N6–H28", "length_ang": 1.235, "bond_order": 0.49}, {"atoms": "O10–H28", "length_ang": 1.292, "bond_order": 0.37}]}, {"point": "intermediate 2", "what": "an adduct", "molecules": "Si₃H₁₄N₄O + OH⁻ + 2 H₂O", "free_energy_at_25_C_kJ_per_mol": {"ωB97M-V": 51.2, "PBE0-D3(BJ)": 56.3, "r²SCAN-D4": 47.9, "LC-ωPBE-D3(BJ)": 56.7, "ωB97M-V in C-PCM": 55.4}, "energy_without_thermal_terms_by_ωB97M-V_kJ_per_mol": -29.3, "note": "It's the same molecule as intermediate 3, but for its conformer and any protons away from the centre, with a like group named as the one that leaves. So no saddle need be crossed between them.", "centre": "Si2", "centre's_charge": 1.72, "centre's_neighbours": [{"atoms": "Si2–N6", "group": "NH₂(Si), which leaves", "length_ang": 2.165, "bond_order": 0.33, "charge": -0.96, "hydrogen_bonds_accepted": 0}, {"atoms": "Si2–N1", "group": "NH₂", "length_ang": 1.762, "bond_order": 0.72, "charge": -1.01, "hydrogen_bonds_accepted": 1, "angle_from_the_leaving_atom": 85}, {"atoms": "Si2–N3", "group": "NH₂", "length_ang": 1.744, "bond_order": 0.77, "charge": -1.04, "hydrogen_bonds_accepted": 0, "angle_from_the_leaving_atom": 85}, {"atoms": "Si2–N4", "group": "NH(Si)", "length_ang": 1.742, "bond_order": 0.73, "charge": -1.18, "hydrogen_bonds_accepted": 0, "angle_from_the_leaving_atom": 86}, {"atoms": "Si2–O8", "group": "OH", "length_ang": 1.74, "bond_order": 0.59, "charge": -0.94, "hydrogen_bonds_accepted": 0, "angle_from_the_leaving_atom": 177}]}, {"point": "saddle 3", "what": "Between the two ends of its descents, Si2–N6 breaks.", "unstable_mode_per_cm": "98i", "that_mode_mostly_changes": ["Si2–N6"], "free_energy_at_25_C_kJ_per_mol": {"ωB97M-V": 49.7, "PBE0-D3(BJ)": 56.9, "r²SCAN-D4": 47.9, "LC-ωPBE-D3(BJ)": 57.9, "ωB97M-V in C-PCM": 54.3}, "energy_without_thermal_terms_by_ωB97M-V_kJ_per_mol": -26.9, "note": "By ωB97M-V, with the thermal terms, it lies under a neighbouring minimum, and so is no barrier from that side.", "centre": "Si2", "centre's_charge": 1.75, "centre's_neighbours": [{"atoms": "Si2–N6", "group": "NH₂(Si), which leaves", "length_ang": 2.457, "bond_order": 0.2, "charge": -0.99, "hydrogen_bonds_accepted": 0}, {"atoms": "Si2–N1", "group": "NH₂", "length_ang": 1.752, "bond_order": 0.73, "charge": -1.01, "hydrogen_bonds_accepted": 1, "angle_from_the_leaving_atom": 81}, {"atoms": "Si2–N3", "group": "NH₂", "length_ang": 1.732, "bond_order": 0.79, "charge": -1.04, "hydrogen_bonds_accepted": 0, "angle_from_the_leaving_atom": 82}, {"atoms": "Si2–N4", "group": "NH(Si)", "length_ang": 1.73, "bond_order": 0.75, "charge": -1.18, "hydrogen_bonds_accepted": 0, "angle_from_the_leaving_atom": 83}, {"atoms": "Si2–O8", "group": "OH", "length_ang": 1.707, "bond_order": 0.64, "charge": -0.93, "hydrogen_bonds_accepted": 0, "angle_from_the_leaving_atom": 177}]}, {"point": "the products' complex", "molecules": "Si₂H₈N₃O⁻ + SiH₅N + 3 H₂O", "free_energy_at_25_C_kJ_per_mol": {"ωB97M-V": -10.7, "PBE0-D3(BJ)": -12.7, "r²SCAN-D4": -18.7, "LC-ωPBE-D3(BJ)": -5.5, "ωB97M-V in C-PCM": -4.7}, "energy_without_thermal_terms_by_ωB97M-V_kJ_per_mol": -90.2, "centre": "Si2", "centre's_charge": 1.74, "centre's_neighbours": [{"atoms": "Si2–N6", "group": "NH₂(Si), which leaves", "length_ang": 3.658, "bond_order": 0, "charge": -1.03, "hydrogen_bonds_accepted": 1}, {"atoms": "Si2–N1", "group": "NH₂", "length_ang": 1.755, "bond_order": 0.72, "charge": -1.02, "hydrogen_bonds_accepted": 1}, {"atoms": "Si2–N3", "group": "NH₂", "length_ang": 1.754, "bond_order": 0.72, "charge": -1.02, "hydrogen_bonds_accepted": 1}, {"atoms": "Si2–N4", "group": "NH(Si)", "length_ang": 1.742, "bond_order": 0.71, "charge": -1.2, "hydrogen_bonds_accepted": 0}, {"atoms": "Si2–O8", "group": "O", "length_ang": 1.594, "bond_order": 0.97, "charge": -1.11, "hydrogen_bonds_accepted": 2}]}], "barrier": {"at_25_C_kJ_per_mol": {"ωB97M-V": 58.8, "PBE0-D3(BJ)": 61.6, "r²SCAN-D4": 55.8, "LC-ωPBE-D3(BJ)": 62.9, "ωB97M-V in C-PCM": 66.4}, "range_over_the_methods_kJ_per_mol": 10.6, "that_range_as_percent_of_ωB97M-V's_barrier": 18, "by_ωB97M-V_it_runs": "from the separate reactants to saddle 2", "its_parts_by_ωB97M-V_kJ_per_mol": {"energy_in_a_vacuum": -46.9, "the_continuum": 32.9, "zero_point_energy": 10.5, "thermal_enthalpy": -5.8, "minus_T_times_entropy": 68.0}, "the_same_rise_by_the_structures'_B3LYP-D4_kJ_per_mol": 76.3}, "rates": [{"celsius": 25, "barrier_by_ωB97M-V_kJ_per_mol": 58.8, "log10_of_the_rate_per_second_with_1_mol_per_L_of_etchant": {"ωB97M-V": 2.5, "PBE0-D3(BJ)": 2.0, "r²SCAN-D4": 3.0, "LC-ωPBE-D3(BJ)": 1.8, "ωB97M-V in C-PCM": 1.2}, "log10_of_the_dilute_rate_constant_from_the_separate_reactants_by_ωB97M-V_L_per_mol_s": 2.5}, {"celsius": 80, "barrier_by_ωB97M-V_kJ_per_mol": 71.0, "log10_of_the_rate_per_second_with_1_mol_per_L_of_etchant": {"ωB97M-V": 2.4, "PBE0-D3(BJ)": 2.1, "r²SCAN-D4": 3.0, "LC-ωPBE-D3(BJ)": 1.9, "ωB97M-V in C-PCM": 1.2}}], "another_path": {"mechanism": "associative: the centre takes a new group, and the bond breaks afterwards", "points": ["the reactants' complex", "saddle 1", "intermediate 1", {"point": "saddle 4", "what": "Between the two ends of its descents, H27 moves from O9 to N4.", "unstable_mode_per_cm": "872i", "that_mode_mostly_changes": ["O9–H27", "N4–H27"], "free_energy_at_25_C_kJ_per_mol": {"ωB97M-V": 61.7, "PBE0-D3(BJ)": 59.9, "r²SCAN-D4": 49.8, "LC-ωPBE-D3(BJ)": 62.3, "ωB97M-V in C-PCM": 71.2}, "energy_without_thermal_terms_by_ωB97M-V_kJ_per_mol": -7.9, "centre": "Si2", "centre's_charge": 1.7, "centre's_neighbours": [{"atoms": "Si2–N6", "group": "NH(Si), which leaves", "length_ang": 1.761, "bond_order": 0.71, "charge": -1.17, "hydrogen_bonds_accepted": 0}, {"atoms": "Si2–N1", "group": "NH₂", "length_ang": 1.744, "bond_order": 0.77, "charge": -1.04, "hydrogen_bonds_accepted": 0, "angle_from_the_leaving_atom": 121}, {"atoms": "Si2–N3", "group": "NH₂", "length_ang": 1.775, "bond_order": 0.7, "charge": -0.99, "hydrogen_bonds_accepted": 1, "angle_from_the_leaving_atom": 118}, {"atoms": "Si2–N4", "group": "NH₂(Si)", "length_ang": 2.007, "bond_order": 0.43, "charge": -1.03, "hydrogen_bonds_accepted": 0, "angle_from_the_leaving_atom": 90}, {"atoms": "Si2–O10", "group": "OH", "length_ang": 1.78, "bond_order": 0.54, "charge": -0.95, "hydrogen_bonds_accepted": 0, "angle_from_the_leaving_atom": 92}], "other_changing_bonds": [{"atoms": "N4–H27", "length_ang": 1.225, "bond_order": 0.51}, {"atoms": "O9–H27", "length_ang": 1.307, "bond_order": 0.35}], "other_imaginary_modes_counted_as_real_per_cm": ["28i"]}, {"point": "intermediate 3", "what": "an adduct", "molecules": "Si₃H₁₄N₄O + OH⁻ + 2 H₂O", "free_energy_at_25_C_kJ_per_mol": {"PBE0-D3(BJ)": 61.5, "r²SCAN-D4": 53.9, "LC-ωPBE-D3(BJ)": 62.2, "ωB97M-V in C-PCM": 71.4}, "energy_without_thermal_terms_by_ωB97M-V_kJ_per_mol": -19.5, "note": "It's the same molecule as intermediate 2, but for its conformer and any protons away from the centre, with a like group named as the one that leaves. So no saddle need be crossed between them.", "centre": "Si2", "centre's_charge": 1.71, "centre's_neighbours": [{"atoms": "Si2–N6", "group": "NH(Si), which leaves", "length_ang": 1.753, "bond_order": 0.72, "charge": -1.18, "hydrogen_bonds_accepted": 0}, {"atoms": "Si2–N1", "group": "NH₂", "length_ang": 1.737, "bond_order": 0.78, "charge": -1.04, "hydrogen_bonds_accepted": 0, "angle_from_the_leaving_atom": 121}, {"atoms": "Si2–N3", "group": "NH₂", "length_ang": 1.768, "bond_order": 0.71, "charge": -1.0, "hydrogen_bonds_accepted": 1, "angle_from_the_leaving_atom": 116}, {"atoms": "Si2–N4", "group": "NH₂(Si)", "length_ang": 2.116, "bond_order": 0.35, "charge": -0.97, "hydrogen_bonds_accepted": 0, "angle_from_the_leaving_atom": 87}, {"atoms": "Si2–O10", "group": "OH", "length_ang": 1.753, "bond_order": 0.58, "charge": -0.94, "hydrogen_bonds_accepted": 0, "angle_from_the_leaving_atom": 93}]}, "intermediate 2", "saddle 3", "the products' complex"], "barrier_at_25_C_kJ_per_mol": {"ωB97M-V": 61.7, "PBE0-D3(BJ)": 61.6, "r²SCAN-D4": 55.8, "LC-ωPBE-D3(BJ)": 62.9, "ωB97M-V in C-PCM": 71.2}}, "other_minima": [{"point": "intermediate 4", "what": "an adduct", "molecules": "Si₃H₁₄N₄O + OH⁻ + 2 H₂O", "free_energy_at_25_C_kJ_per_mol": {"ωB97M-V": 14.0, "PBE0-D3(BJ)": 16.3, "r²SCAN-D4": 7.2, "LC-ωPBE-D3(BJ)": 18.8, "ωB97M-V in C-PCM": 16.4}, "energy_without_thermal_terms_by_ωB97M-V_kJ_per_mol": -65.0, "centre": "Si2", "centre's_charge": 1.72, "centre's_neighbours": [{"atoms": "Si2–N6", "group": "NH(Si), which leaves", "length_ang": 1.747, "bond_order": 0.74, "charge": -1.18, "hydrogen_bonds_accepted": 0}, {"atoms": "Si2–N1", "group": "NH₃", "length_ang": 2.206, "bond_order": 0.3, "charge": -0.77, "hydrogen_bonds_accepted": 0, "angle_from_the_leaving_atom": 85}, {"atoms": "Si2–N3", "group": "NH₂", "length_ang": 1.756, "bond_order": 0.74, "charge": -1.01, "hydrogen_bonds_accepted": 1, "angle_from_the_leaving_atom": 121}, {"atoms": "Si2–N4", "group": "NH(Si)", "length_ang": 1.795, "bond_order": 0.63, "charge": -1.18, "hydrogen_bonds_accepted": 0, "angle_from_the_leaving_atom": 95}, {"atoms": "Si2–O8", "group": "OH", "length_ang": 1.662, "bond_order": 0.73, "charge": -0.95, "hydrogen_bonds_accepted": 0, "angle_from_the_leaving_atom": 118}], "imaginary_modes_counted_as_real_per_cm": ["58i"]}], "net_reaction": {"about": "That bond's reaction with the neutral reagent, between separate molecules in the continuum with no explicit water, each at 1 mol/L but for water, which is pure. Against eight measured equilibria, ωB97M-V's net reactions are 28 kJ/mol (109%) too favourable for the four in which HF replaces a borate's OH, and 6 (47%) off on average for the rest.", "smiles": "N[Si](N)(N[SiH3])N[SiH3] + O >> N[SiH3] + N[Si](N)(O)N[SiH3]", "free_energy_at_25_C_kJ_per_mol": {"ωB97M-V": -39.1, "PBE0-D3(BJ)": -34.8, "r²SCAN-D4": -41.5, "LC-ωPBE-D3(BJ)": -33.9, "CCSD(T)": -37.4, "ωB97M-V in C-PCM": -44.4}, "energy_without_thermal_terms_by_ωB97M-V_kJ_per_mol": -22.1}, "other_saddles_or_held_points": {"about": "These are the structures' own B3LYP-D4 energies, with no thermal terms, above the reactants' complex. None is on the paths above.", "list": [{"between": ["intermediate 4", "intermediate 1"], "is_a_saddle": true, "energy_kJ_per_mol": 26.4, "changing_bonds_ang": ["N–H 1.32", "O–H 1.20"]}, {"between": ["an adduct", "a side reaction's product"], "is_a_saddle": true, "energy_kJ_per_mol": 36.6, "changing_bonds_ang": ["Si–N 2.17", "N–H 1.21", "O–H 1.33"]}, {"between": ["the products' complex", "an adduct"], "is_a_saddle": true, "energy_kJ_per_mol": 37.4, "changing_bonds_ang": ["Si–N 2.41"]}, {"between": ["intermediate 2", "an adduct"], "is_a_saddle": true, "energy_kJ_per_mol": 85.9, "changing_bonds_ang": ["N–H 1.09", "O–H 1.56", "O–H 0.97"]}]}, "starts_in_the_search": 9100, "series": ["Si(NH₂)–NHSiH₃, with NH₂ or NHSiH₃ on the centre, in which what changes is the number of NHSiH₃ groups on the centre", "Si(NHSiH₃)(NH₂)₂–NHSiH₃ with each etchant"], "structures_ang": {"the separate cluster": ["N -2.078 -1.458 -0.126", "Si -0.740 -0.382 -0.084", "N -0.831 1.268 -0.572", "N 0.408 -1.050 -1.188", "Si 1.712 -0.251 -1.990", "N -0.308 -0.267 1.584", "Si 0.581 0.983 2.375", "H -2.837 -1.350 0.543", "H -2.434 -1.792 -1.020", "H -0.946 1.498 -1.558", "H -1.343 1.936 0.000", "H 0.391 -2.064 -1.290", "H 2.580 0.507 -1.050", "H 2.537 -1.284 -2.667", "H 1.243 0.717 -3.017", "H -0.499 -1.092 2.153", "H 1.868 1.288 1.695", "H -0.177 2.261 2.452", "H 0.874 0.532 3.760"], "the reactants' complex": ["N 0.182 0.376 2.223", "Si -0.307 1.153 0.760", "N -1.386 2.401 1.232", "N -1.211 0.225 -0.370", "Si -2.925 0.060 -0.449", "N 1.163 1.543 -0.084", "Si 1.262 1.956 -1.769", "O 2.854 -0.962 0.142", "O -0.460 -2.472 1.938", "O 1.176 -2.986 -0.076", "O 0.000 -1.944 -2.116", "H 1.174 0.239 2.407", "H -0.309 0.598 3.087", "H -1.871 2.957 0.531", "H -1.179 2.965 2.054", "H -0.706 -0.471 -0.936", "H -3.238 -0.980 -1.462", "H -3.598 1.323 -0.855", "H -3.535 -0.351 0.846", "H 1.875 1.997 0.491", "H 0.172 2.870 -2.202", "H 2.565 2.629 -1.995", "H 1.194 0.747 -2.626", "H 2.238 -1.759 0.064", "H 2.272 -0.184 0.041", "H -0.296 -1.508 2.049", "H 1.570 -3.862 -0.189", "H 0.676 -1.429 -2.578", "H 0.494 -2.399 -1.342", "H 0.156 -2.730 1.185"], "saddle 1": ["N -0.351 -1.799 0.694", "Si 0.483 -0.489 -0.122", "N 2.208 -0.366 -0.086", "N 0.237 -0.985 -1.797", "Si 1.223 -0.661 -3.164", "N -0.357 1.024 -0.085", "Si -1.421 1.601 -1.303", "O -3.026 -1.182 0.966", "O 0.735 0.254 2.280", "O 2.084 2.446 2.079", "O -1.761 0.389 3.089", "H -0.154 -1.880 1.690", "H -0.221 -2.712 0.256", "H 2.643 -0.059 0.779", "H 2.733 -1.144 -0.482", "H -0.581 -1.565 -1.982", "H 0.445 -0.958 -4.397", "H 2.465 -1.485 -3.220", "H 1.662 0.758 -3.213", "H -3.294 -0.647 0.203", "H -2.531 0.659 -1.628", "H -2.044 2.852 -0.789", "H -0.753 1.928 -2.589", "H -2.069 -1.431 0.781", "H -0.381 1.515 0.805", "H 1.254 -0.405 2.762", "H 2.273 2.537 1.134", "H 1.561 1.565 2.156", "H -0.794 0.317 2.788", "H -2.268 -0.077 2.397"], "intermediate 1": ["N 1.747 -0.735 0.662", "Si -0.069 -0.368 0.457", "N -0.080 -1.261 -1.084", "N 0.272 1.366 0.484", "Si -0.775 2.637 0.018", "N -0.558 -1.174 1.956", "Si 0.425 -1.849 3.187", "O -1.829 0.037 0.079", "O -2.946 0.171 -2.336", "O 2.968 0.304 -1.581", "O 0.443 0.550 -3.070", "H 1.998 -1.724 0.712", "H 2.207 -0.279 1.451", "H -0.965 -1.693 -1.341", "H 0.668 -1.939 -1.218", "H 1.243 1.640 0.621", "H -1.999 2.784 0.854", "H -0.012 3.913 0.166", "H -1.228 2.597 -1.403", "H -2.348 0.345 0.833", "H -0.471 -2.324 4.278", "H 1.241 -3.020 2.755", "H 1.385 -0.885 3.797", "H -1.559 -1.233 2.138", "H -2.534 0.138 -1.425", "H -2.195 0.331 -2.927", "H 2.211 0.479 -2.173", "H 2.537 -0.086 -0.752", "H 0.022 1.382 -2.804", "H 0.199 -0.105 -2.338"], "saddle 2": ["N 1.986 -0.348 1.870", "Si 0.469 -0.313 1.013", "N -1.010 0.441 1.655", "N 0.331 -0.952 -0.617", "Si 0.085 -2.591 -1.051", "N 0.985 1.460 0.224", "Si 2.520 1.665 -0.603", "O 0.052 -1.889 1.734", "O -3.131 -0.719 0.301", "O -0.861 2.243 -1.314", "O -2.632 0.467 -2.222", "H 2.119 -1.030 2.611", "H 2.547 0.481 2.035", "H -1.258 0.138 2.597", "H -1.098 1.455 1.617", "H 0.352 -0.303 -1.399", "H 0.069 -2.657 -2.541", "H 1.153 -3.518 -0.588", "H -1.211 -3.168 -0.588", "H 0.941 2.147 0.986", "H 3.647 1.777 0.357", "H 2.764 0.527 -1.517", "H 2.493 2.914 -1.411", "H -0.882 -2.121 1.649", "H -2.882 -1.653 0.237", "H -2.357 -0.284 0.779", "H -0.469 2.852 -1.956", "H 0.089 1.836 -0.539", "H -1.952 1.143 -1.929", "H -2.860 0.001 -1.389"], "intermediate 2": ["N -1.941 0.237 -1.190", "Si -0.193 0.426 -1.317", "N 0.484 1.954 -1.816", "N 0.802 -0.786 -0.558", "Si 1.485 -2.172 -1.306", "N -0.324 1.335 0.644", "Si 1.124 2.139 1.286", "O -0.030 -0.368 -2.856", "O -2.429 -1.923 0.612", "O -1.084 -0.659 2.503", "O 1.439 -1.113 2.579", "H -2.479 0.935 -0.679", "H -2.414 0.048 -2.072", "H 0.659 2.091 -2.808", "H 0.203 2.833 -1.391", "H 0.962 -0.760 0.448", "H 0.496 -3.118 -1.893", "H 2.480 -1.874 -2.371", "H 2.210 -2.920 -0.239", "H -1.085 2.020 0.598", "H 1.068 2.158 2.769", "H 1.130 3.535 0.792", "H 2.347 1.436 0.854", "H -0.463 0.075 -3.597", "H -1.965 -1.496 1.396", "H -2.288 -1.245 -0.096", "H -1.503 -0.366 3.325", "H -0.661 0.602 1.323", "H 1.546 -2.066 2.449", "H 0.423 -0.960 2.610"], "saddle 3": ["N -1.840 0.239 -1.336", "Si -0.097 0.345 -1.477", "N 0.611 1.876 -1.870", "N 0.816 -0.802 -0.557", "Si 1.464 -2.290 -1.124", "N -0.353 1.431 0.712", "Si 1.068 2.233 1.357", "O 0.126 -0.479 -2.955", "O -2.478 -1.858 0.505", "O -1.212 -0.684 2.500", "O 1.328 -1.002 2.604", "H -2.339 0.987 -0.859", "H -2.315 0.048 -2.219", "H 0.841 2.033 -2.850", "H 0.285 2.740 -1.447", "H 0.923 -0.677 0.448", "H 2.531 -2.135 -2.150", "H 2.076 -2.971 0.050", "H 0.452 -3.219 -1.696", "H -1.118 2.099 0.584", "H 2.300 1.506 0.984", "H 1.020 2.340 2.839", "H 1.112 3.604 0.792", "H -0.299 -0.088 -3.730", "H -2.042 -1.453 1.318", "H -2.274 -1.192 -0.199", "H -1.661 -0.468 3.329", "H -0.718 0.687 1.347", "H 1.486 -1.948 2.480", "H 0.304 -0.902 2.620"], "the products' complex": ["N 2.202 1.692 0.278", "Si 0.490 1.322 0.173", "N -0.606 2.589 0.694", "N 0.287 0.103 1.400", "Si -1.095 -0.444 2.270", "N 1.111 -1.844 -1.551", "Si 0.224 -3.057 -0.694", "O 0.156 0.914 -1.331", "O -2.209 0.082 -1.945", "O 3.429 -0.854 -0.164", "O -3.249 1.730 0.074", "H 2.566 2.288 -0.466", "H 2.533 2.061 1.171", "H -0.632 3.411 0.089", "H -0.498 2.913 1.656", "H 1.086 -0.526 1.478", "H -0.646 -1.438 3.279", "H -2.128 -1.101 1.423", "H -1.769 0.677 2.975", "H 1.351 -2.075 -2.516", "H 0.729 -4.382 -1.137", "H -1.249 -3.026 -0.913", "H 0.449 -2.921 0.766", "H 0.744 -0.874 -1.517", "H -1.267 0.415 -1.720", "H -2.389 0.409 -2.838", "H 3.067 0.053 0.012", "H 2.692 -1.299 -0.651", "H -2.360 2.051 0.376", "H -3.016 1.130 -0.670"], "saddle 4": ["N 0.818 -1.577 0.783", "Si -0.334 -0.760 -0.242", "N -1.607 0.259 0.460", "N 0.884 0.834 -0.184", "Si 2.580 0.665 -0.609", "N -0.188 -0.817 -1.996", "Si -0.600 -2.148 -2.998", "O -1.404 0.025 3.210", "O 0.817 1.871 2.124", "O -1.357 -2.217 -0.228", "O -0.602 3.917 1.282", "H 1.433 -1.063 1.405", "H 0.538 -2.454 1.212", "H -1.550 1.266 0.315", "H -2.563 -0.038 0.269", "H 0.461 1.563 -0.768", "H 2.808 -0.267 -1.740", "H 3.125 1.994 -0.995", "H 3.330 0.179 0.572", "H 0.313 -0.070 -2.471", "H -0.172 -1.805 -4.385", "H 0.076 -3.426 -2.642", "H -2.059 -2.442 -3.063", "H -0.952 -0.816 3.370", "H -0.068 3.124 1.622", "H 0.214 1.322 2.652", "H 0.844 1.308 0.944", "H -2.237 -2.091 -0.607", "H -1.485 0.079 2.208", "H -1.064 3.582 0.500"], "intermediate 3": ["N 0.004 -2.189 0.971", "Si -0.606 -0.935 -0.066", "N -1.595 0.396 0.545", "N 1.034 0.234 0.581", "Si 2.665 -0.454 0.598", "N 0.014 -0.737 -1.693", "Si -0.459 -1.668 -3.058", "O -1.125 2.673 -0.919", "O 0.443 1.372 2.972", "O -1.940 -1.942 -0.597", "O 0.099 3.569 1.571", "H 0.556 -1.984 1.798", "H -0.605 -2.984 1.146", "H -1.273 0.831 1.411", "H -2.584 0.172 0.651", "H 1.012 1.071 -0.011", "H 2.899 -1.270 -0.613", "H 3.669 0.638 0.641", "H 2.801 -1.284 1.815", "H 0.799 -0.114 -1.866", "H 0.415 -1.254 -4.193", "H -0.288 -3.136 -2.887", "H -1.866 -1.446 -3.492", "H -0.473 2.440 -1.596", "H -0.275 3.286 0.713", "H -0.336 1.064 3.457", "H 0.796 0.609 1.557", "H -2.628 -1.478 -1.092", "H -1.343 1.802 -0.463", "H 0.187 2.718 2.118"], "intermediate 4": ["N 0.618 0.255 1.844", "Si -0.671 -0.211 0.115", "N -1.568 1.182 0.696", "N -1.705 -0.595 -1.301", "Si -1.218 -0.582 -2.939", "N -0.843 -1.776 0.872", "Si -1.552 -3.140 0.096", "O 0.688 0.061 -0.805", "O 4.073 0.509 1.357", "O 2.432 1.871 -0.127", "O 0.243 3.381 0.197", "H 0.152 0.161 2.750", "H 1.434 -0.360 1.863", "H -2.487 1.317 0.277", "H -1.631 1.356 1.698", "H -2.709 -0.673 -1.146", "H -0.767 0.742 -3.458", "H -0.121 -1.542 -3.241", "H -2.387 -0.982 -3.775", "H -0.433 -1.959 1.785", "H -0.904 -3.546 -1.179", "H -1.389 -4.285 1.040", "H -3.012 -3.020 -0.168", "H 1.384 0.746 -0.525", "H 3.445 1.070 0.780", "H 4.397 1.116 2.038", "H 1.092 2.861 0.070", "H 2.900 2.156 -0.926", "H -0.440 2.678 0.321", "H 0.980 1.209 1.790"]}, "run_times": ["search by a learned potential (OrbMol-v2) plus a model of solvation (30 atoms): 707 s on 32 vCPUs (Intel Xeon).", "convergence of saddles, with the descents to their ends, by B3LYP-D4 in C-PCM water, in PySCF, 13 runs (30 atoms): 64 to 1,233 s each on 8 vCPUs (AMD EPYC, Intel Xeon).", "relaxation of the lowest candidates by B3LYP-D4 in C-PCM water, in PySCF, 7 runs (19 to 30 atoms): 219 to 636 s each on 8 vCPUs (AMD EPYC, Intel Xeon).", "vibrations by B3LYP-D4 in C-PCM water, in PySCF, 10 runs (30 atoms): 483 to 975 s each on 32 vCPUs (AMD EPYC, Intel Xeon).", "def2-TZVPD single points in PySCF, in four functionals in SMD water, and in ωB97M-V also in C-PCM and a vacuum, 17 runs (3 to 30 atoms): 18 to 1,969 s each on 4 vCPUs (AMD EPYC).", "search by a learned potential (OrbMol-v2) plus a model of solvation, 3 runs (11 to 19 atoms): 139 to 451 s each on 16 vCPUs (AMD EPYC).", "vibrations by B3LYP-D4 in C-PCM water, in PySCF, 2 runs (15 to 19 atoms): 123 to 234 s each on 16 vCPUs (AMD EPYC).", "relaxation of the lowest candidates by B3LYP-D4 in C-PCM water, in PySCF, 4 runs (3 to 15 atoms): 17 to 186 s each on 4 vCPUs (AMD EPYC).", "vibrations by B3LYP-D4 in C-PCM water, in PySCF, 3 runs (3 to 11 atoms): 7 to 101 s each on 4 vCPUs (AMD EPYC).", "search by a learned potential (OrbMol-v2) plus a model of solvation, 2 runs (3 to 7 atoms): 10 to 22 s each on 4 vCPUs (AMD EPYC)."]}